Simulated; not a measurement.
{"formula": "ZrCo2", "space_group": "Fd-3m", "property": "relaxed structure and ground state", "method": {"name": "r²SCANh", "program": "dft", "in_general": "The crystal is relaxed with density functional theory in a plane-wave PAW code, using r²SCANh, a hybrid of r²SCAN with a tenth of exact exchange, with spin. DFT starts from a learned potential's guess (PET-MAD or PET-OMat) where that lies near the starting structure, and from the starting structure too where the guess goes far. A few collinear magnetic orders are tried wherever a moment survives, and the relaxation keeps the starting symmetry unless such an order lowers it. All this is at 0 K, for perfectly ordered crystals, without zero-point energy, spin–orbit coupling, a Hubbard U or long-range dispersion forces. Here r²SCAN relaxes each crystal first and searches its magnetic orders. r²SCANh then relaxes it again on a coarser k-mesh, and its energy is corrected to the usual mesh by the change that r²SCAN shows between the two. That leaves an error of about 2 meV per atom in an insulator, and up to 20 in a metal. Where both functionals give a crystal no moments and a gap of over 0.15 eV, and r²SCAN shows that the coarser mesh displaces its structure, that is corrected in the same way.", "caveats": ["In a magnetic alloy or element, r²SCANh has several states of the d orbitals, and one of lower symmetry may lie below this one. In our tests in HSE06 one did in four of eight such metals, by 0.04 to 0.21 eV per atom. Opposed spins can themselves lower the symmetry and reach such a state, so the difference between the two orders may be off by as much.", "The hcp Co that was compared keeps the crystal's symmetry. In our tests in HSE06, a state of its d orbitals with lower symmetry lay up to 0.11 eV per atom below that, though still above fcc Co."]}, "notes": ["In a magnetic alloy or element, r²SCANh has several states of the d orbitals, and one of lower symmetry may lie below this one. In our tests in HSE06 one did in four of eight such metals, by 0.04 to 0.21 eV per atom. Opposed spins can themselves lower the symmetry and reach such a state, so the difference between the two orders may be off by as much.", "r²SCANh began from r²SCAN's result, and ran on a coarser k-mesh. Its energy is corrected to the usual mesh by the change that r²SCAN shows between the two, which in a metal leaves it uncertain by 5 to 20 meV per atom.", "The hcp Co that was compared keeps the crystal's symmetry. In our tests in HSE06, a state of its d orbitals with lower symmetry lay up to 0.11 eV per atom below that, though still above fcc Co."], "structure": {"origin_choice": 2, "cell": {"a": 6.985}, "sites": [["Zr", "8a", 0.125, 0.125, 0.125], ["Co", "16d", 0.5, 0.5, 0.5]], "relaxed_in": "r²SCANh", "starting_structure": "a measured one from the Crystallography Open Database", "before_relaxation": {"space_group": "Fd-3m", "origin_choice": 2, "cell": {"a": 6.933}, "sites": [["Zr", "8a", 0.125, 0.125, 0.125], ["Co", "16d", 0.5, 0.5, 0.5]]}}, "values": {"volume_Å3_per_atom": 14.2, "density_g_per_cm3": 8.15, "formation_energy_eV_per_atom": -0.144, "band_gap_eV": 0.0, "magnetic_order": "ferrimagnetic", "net_spin_moment_μB_per_formula_unit": 2.05, "largest_atomic_spin_moment_μB": 1.6}, "measured": ["Measured at an unlisted temperature: a = 6.933 Å (Journal of Alloys and Compounds 356, 69, 2003; COD 1532069). The relaxed volume is 2.3% larger."], "notes_on_the_results": {"notes": ["Relaxed ZrCo₂: space group Fd-3m, 6 atoms in the primitive cell, 14.20 Å³ per atom, 8.15 g/cm³", "Neighbours: Zr has 12 Co at 2.90 Å and 4 Zr at 3.02 Å. Co has 6 Co at 2.47 Å and 6 Zr at 2.90 Å [icosahedron].", "Formation energy: −0.144 eV per atom, from ω-Zr (space group P6/mmm; r²SCANh puts this form 13 meV per atom lower than hcp Zr) and ferromagnetic fcc Co (space group Fm-3m; r²SCANh puts this form 136 meV per atom lower than hcp Co).", "Magnetism: undecided, since r²SCANh can't rank its best parallel and opposed orders. The results here are for the one that is ferrimagnetic, with a net moment of 2.05 μB per formula unit (μ₀M = 0.560 T). The moments within atomic spheres, whose radii are about 0.4 of each atom's shortest bond and so grow with it, are Zr −0.53, Co 1.60 μB. r²SCAN searched the magnetic orders from seven collinear starts, and its best whose large Co spins aren't parallel was then relaxed in r²SCANh too. In r²SCANh that lies 1.5 meV per Co above the ferrimagnet that is given here, give or take 30 on these k-meshes, which is too little to rank them. In r²SCAN itself, the best order with opposed spins lies 47 meV per Co above parallel spins.", "r²SCAN had relaxed the crystal to 13.96 Å³ per atom.", "Band gap (r²SCANh): none, so it is a metal."]}, "run_times": {"this_calculation": ["r²SCAN single point, 14 runs: from 4 s (6 atoms, 7×7×7 k-mesh, light settings) to 30 s (12 atoms, 256 k-points, spin-polarised, light settings) on 4 vCPUs, summing to 2.8 min.", "r²SCAN single point, 2 runs (12 atoms, 500 k-points, spin-polarised): 15 to 24 s each on 16 vCPUs (AMD EPYC).", "r²SCAN relaxation (6 atoms, 8×8×8 k-mesh, spin-polarised, 5 steps): 13 s on 4 vCPUs (AMD EPYC).", "r²SCAN relaxation, 3 runs (spin-polarised): from 11 s (6 atoms, 432 k-points, 2 steps) to 44 s (12 atoms, 256 k-points, 8 steps) on 16 vCPUs, summing to 82 s.", "r²SCAN single point (6 atoms, 7×7×7 k-mesh, spin-polarised, light settings): 6 s on 4 vCPUs (AMD EPYC).", "r²SCANh single point, 6 runs (spin-polarised): from 38 s (6 atoms, 128 k-points) to 11 min (12 atoms, 64 k-points) on 16 vCPUs (Intel Xeon), summing to 26 min.", "r²SCANh relaxation, 3 runs (spin-polarised): from 55 s (6 atoms, 128 k-points, 3 steps) to 17 min (12 atoms, 64 k-points, 8 steps) on 16 vCPUs, summing to 32 min.", "Together these used 16 vCPU-hours."]}}